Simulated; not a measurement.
{"material": "amorphous SiO₂/largely crystalline HfO₂ with an oxide layer of 50% Pr and 50% W", "family": "dipole layers between amorphous silica and largely crystalline hafnia", "design": {"dopant": "Pr", "codopant": "W", "share": 50}, "added_cations_1e14_per_cm2": {"Pr": 3.63, "W": 3.63}, "method": "Learned potentials made this structure. NEP89 quenched the two films, and PET-MAD relaxed them, and then, with every mass set to 25 u, melted the middle of the stack at 5000 K, held it at 3200 K for 4.5 ps, cooled it to 1400 K in 9 ps and then to 100 K, and relaxed it. r²SCAN in our DFT code at 500 eV (PAW, Γ point, dipole correction) then relaxed it for up to 12 steps, towards 0.12 eV/Å. Atoms tagged 0 stayed where the potentials put them, and those tagged 2 moved as one body. The undoped stacks' and crystalline oxides' values were calculated beforehand in our DFT code, with the same PAW files. A threshold shift is the vacuum step of a blank, which is the same stack with a layer of HfO₂, less this stack's. The learned potential is poor for open 4f shells, so it melted La in place of Pr, and only the DFT relaxation tells the two apart. There Pr is trivalent, with its 4f electrons held in the core, so their levels are left out of the gap.", "check_against_measurements": "This method missed its check: for six elements, differences between mean shifts were 0.32 V off, where 0.25 was allowed and predicting no change gives 0.44. That supports a large change's direction, and not its size. The other quantities are unchecked. No measured shift was compared for Pr. No measured shift was compared for W.", "limits": "There is no silicon channel, gate metal or fixed charge, and the layer was put at the interface by hand. The potentials have no explicit long-range electrostatics. PET-MAD's energies favour large dipoles more than r²SCAN's do, so it probably exaggerates differences between layers. The slab's free faces can set its gap. The melt's height is fixed by an assumed volume for each oxide, which the added thickness mostly repeats.", "note": "This is one small glass. Its step scatters from glass to glass by 0.6 to 1.2 V, depending on the layer, so only the mean of many is a prediction. A state's shares are as our DFT code divides it among the atoms, and another division would give other shares.", "caution": "Some of these results are doubtful; see the notes after them.", "zero_of_the_shifts": "The blank only adds HfO₂ to HfO₂, which should shift nothing, yet its vacuum step lies 0.26 ± 0.05 V from that of the stack with no layer, for an unknown cause. So the zero of these shifts is unsure by about that much, and those from the blank were mostly more negative than the measured ones.", "threshold_shift_of_all_cells_V": {"mean": -0.408, "standard_error": 0.081, "cells": 127, "mean_from_the_stack_with_no_layer": -0.145}, "r2SCAN": {"vacuum_step_hafnia_less_silica_eV": 0.354, "slab_gap_eV": 2.06, "highest_filled_state_shares": {"O": 0.95, "Si": 0.0, "Hf": 0.05, "Pr": 0.0, "W": 0.0}, "lowest_empty_state_shares": {"O": 0.43, "Si": 0.02, "Hf": 0.0, "Pr": 0.0, "W": 0.55}, "threshold_shift_V": -1.32, "largest_force_left_eV_per_angstrom": 0.085, "dopants": {"Pr": {"effective_coordination_number": 5.94, "oxygen_bond_angstrom": 2.433, "share_of_its_oxygens_on_Si": 0.19, "share_of_its_oxygens_on_Hf": 0.57}, "W": {"effective_coordination_number": 4.15, "oxygen_bond_angstrom": 1.798, "share_of_its_oxygens_on_Si": 0.29, "share_of_its_oxygens_on_Hf": 0.29}}, "Si_O_Si_bridges": 43, "oxygens_on_one_Si": 10, "O_O_bonds": 0}, "HSE06_on_that_structure": {"vacuum_step_hafnia_less_silica_eV": 0.331, "slab_gap_eV": 3.084}, "structure_from_the_learned_potentials": {"cell_angstrom": [10.5, 10.5, 30.0], "elements": "O Si Si Si O O O Si O O O O O O O Si O O Si Si O O Si O O Si O O Si O Si O Si O Si O O O Si O O O O O Si Si O O O Si O O O O Si O O Si O O O O O Si O Si O Si Si Si O O O O Hf O O O Hf Hf O Hf O Hf Hf O O Hf O O O O Hf O O O O Hf Hf O O O Hf O O Hf O O O O Hf O Hf Hf O O Hf Hf Hf O O O O O O O O O Hf O O Hf Hf Hf Hf O O O O Hf O O O O O O O Pr W O W O O O O W O O O Pr O Pr O O O O Pr O W O", "tags": "00010101100101010011101101110001011110000001000010010101011110101100010112121211111222221212111212222222112122211212121121221211112122121122211111111111111111111111111111", "positions_angstrom": [[7.743, 0.365, 5.489], [9.655, 6.299, 8.108], [7.18, 1.645, 6.364], [9.025, 5.728, 10.952], [1.966, 5.513, 5.691], [2.738, 4.084, 9.616], [10.245, 7.582, 7.323], [2.084, 9.093, 10.2], [1.745, 0.04, 10.869], [6.762, 8.245, 5.294], [7.498, 1.3, 7.942], [9.778, 0.167, 9.895], [8.402, 5.485, 7.457], [4.097, 9.051, 13.66], [0.429, 5.288, 8.029], [7.257, 1.019, 13.119], [3.124, 0.401, 6.715], [3.268, 7.054, 7.453], [10.411, 8.013, 12.009], [3.044, 4.602, 11.114], [7.507, 5.269, 11.402], [9.973, 4.476, 5.738], [4.345, 7.276, 10.914], [4.887, 6.547, 9.583], [5.882, 6.712, 7.282], [0.343, 3.573, 11.763], [9.149, 9.011, 11.801], [7.289, 9.996, 10.032], [1.796, 0.036, 7.585], [5.55, 1.588, 6.165], [4.544, 6.226, 8.04], [0.92, 8.084, 10.72], [3.195, 3.532, 8.132], [9.12, 6.624, 9.608], [0.73, 7.899, 14.99], [3.261, 1.049, 16.399], [9.109, 3.616, 15.423], [1.057, 1.199, 8.48], [6.973, 10.341, 8.491], [4.412, 6.795, 5.155], [4.245, 4.676, 7.658], [9.366, 8.758, 5.303], [4.045, 2.17, 8.24], [3.316, 6.159, 11.488], [7.913, 9.271, 5.884], [8.308, 4.665, 6.06], [7.144, 5.593, 5.256], [2.264, 9.379, 8.631], [4.481, 3.901, 11.515], [2.872, 6.86, 5.876], [5.365, 10.351, 8.133], [3.522, 8.628, 10.695], [7.734, 9.245, 7.532], [5.57, 7.772, 11.846], [6.051, 6.814, 5.67], [0.584, 2.242, 10.932], [7.751, 3.126, 6.034], [8.623, 10.26, 10.924], [0.78, 8.287, 13.355], [6.221, 10.315, 12.772], [9.708, 6.566, 12.152], [1.903, 3.441, 7.12], [9.907, 4.413, 10.747], [0.908, 4.65, 6.597], [1.812, 4.206, 12.044], [5.552, 8.871, 13.074], [0.64, 10.018, 6.614], [0.274, 8.526, 6.123], [4.538, 0.976, 7.283], [0.666, 0.967, 10.031], [1.712, 7.989, 5.485], [8.367, 0.977, 11.949], [5.834, 5.184, 13.44], [2.191, 5.808, 23.024], [10.222, 2.182, 20.647], [10.164, 2.313, 22.817], [9.235, 0.284, 19.729], [2.192, 9.308, 23.026], [4.604, 2.318, 20.642], [4.654, 5.819, 20.697], [0.715, 2.477, 18.907], [7.427, 7.36, 19.507], [9.766, 7.58, 15.555], [3.657, 9.307, 24.424], [6.322, 0.564, 23.322], [7.437, 2.315, 23.025], [4.909, 5.813, 22.84], [6.322, 7.562, 23.322], [0.82, 3.875, 21.079], [4.952, 0.561, 24.797], [8.667, 8.178, 20.719], [7.767, 4.064, 24.841], [7.793, 2.224, 16.309], [6.005, 4.082, 21.173], [0.711, 9.026, 18.868], [7.434, 9.314, 23.027], [3.494, 4.069, 20.987], [3.657, 2.307, 24.424], [8.914, 2.312, 24.405], [10.206, 7.562, 24.772], [7.766, 0.565, 24.84], [10.162, 5.811, 22.817], [3.656, 5.807, 24.422], [4.909, 9.313, 22.841], [8.576, 5.608, 19.395], [10.248, 9.25, 20.728], [2.509, 7.557, 24.84], [0.873, 0.553, 21.15], [2.509, 4.057, 24.84], [4.952, 7.559, 24.797], [1.077, 0.557, 23.305], [7.349, 5.763, 15.72], [1.953, 7.403, 19.364], [1.077, 4.057, 23.302], [6.036, 7.471, 21.205], [2.509, 0.557, 24.845], [7.238, 4.118, 19.486], [8.914, 5.811, 24.404], [2.038, 4.037, 19.493], [3.733, 0.342, 20.248], [10.207, 4.059, 24.773], [6.102, 0.629, 21.221], [10.204, 0.562, 24.772], [4.952, 4.061, 24.798], [6.389, 9.342, 19.337], [4.91, 2.314, 22.841], [5.978, 2.331, 19.176], [7.809, 3.72, 17.62], [4.95, 9.301, 20.756], [5.984, 5.799, 19.187], [2.192, 2.306, 23.026], [7.289, 0.752, 19.493], [1.076, 7.558, 23.302], [8.913, 9.312, 24.405], [2.888, 6.189, 16.84], [7.436, 5.813, 23.025], [6.678, 3.014, 10.261], [5.724, 2.511, 15.944], [7.767, 7.562, 24.839], [6.322, 4.063, 23.323], [10.162, 9.312, 22.817], [2.917, 7.942, 17.676], [3.626, 7.776, 20.464], [8.322, 2.585, 20.28], [1.698, 6.644, 15.332], [1.176, 9.323, 15.661], [7.783, 1.022, 14.597], [9.426, 9.536, 16.986], [6.298, 3.852, 11.68], [7.608, 0.647, 17.501], [10.491, 2.453, 14.835], [1.121, 5.737, 18.156], [0.989, 7.66, 21.124], [6.592, 2.548, 12.907], [10.129, 3.427, 13.173], [3.951, 2.604, 15.775], [3.542, 4.205, 16.516], [6.542, 8.066, 14.152], [0.427, 1.041, 13.79], [2.168, 0.605, 18.562], [4.643, 6.523, 15.734], [9.35, 5.621, 17.108], [3.277, 5.684, 19.09], [3.3, 2.564, 19.009], [9.846, 1.376, 16.241], [1.515, 3.001, 15.466], [2.46, 0.02, 14.11], [8.279, 7.747, 17.757], [6.086, 6.366, 14.731], [3.714, 2.328, 14.058]]}, "structure_after_r2SCAN": {"cell_angstrom": [10.5, 10.5, 30.0], "elements": "O Si Si Si O O O Si O O O O O O O Si O O Si Si O O Si O O Si O O Si O Si O Si O Si O O O Si O O O O O Si Si O O O Si O O O O Si O O Si O O O O O Si O Si O Si Si Si O O O O Hf O O O Hf Hf O Hf O Hf Hf O O Hf O O O O Hf O O O O Hf Hf O O O Hf O O Hf O O O O Hf O Hf Hf O O Hf Hf Hf O O O O O O O O O Hf O O Hf Hf Hf Hf O O O O Hf O O O O O O O Pr W O W O O O O W O O O Pr O Pr O O O O Pr O W O", "tags": "00010101100101010011101101110001011110000001000010010101011110101100010112121211111222221212111212222222112122211212121121221211112122121122211111111111111111111111111111", "positions_angstrom": [[7.743, 0.365, 5.489], [9.655, 6.299, 8.108], [7.18, 1.645, 6.364], [8.982, 5.731, 10.986], [1.966, 5.513, 5.691], [2.7, 4.081, 9.599], [10.245, 7.582, 7.323], [2.084, 9.119, 10.222], [1.764, 0.081, 10.847], [6.762, 8.245, 5.294], [7.498, 1.3, 7.942], [9.764, 0.191, 9.92], [8.402, 5.485, 7.457], [3.937, 9.067, 13.622], [0.429, 5.288, 8.029], [7.142, 1.008, 13.1], [3.124, 0.401, 6.715], [3.268, 7.054, 7.453], [10.39, 8.034, 12.091], [2.976, 4.611, 11.105], [7.452, 5.284, 11.386], [9.973, 4.476, 5.738], [4.31, 7.272, 10.916], [4.878, 6.538, 9.585], [5.882, 6.712, 7.282], [0.304, 3.53, 11.84], [9.144, 9.047, 11.844], [7.296, 9.967, 10.018], [1.796, 0.036, 7.585], [5.55, 1.588, 6.165], [4.544, 6.226, 8.04], [0.93, 8.135, 10.818], [3.195, 3.532, 8.132], [9.138, 6.592, 9.614], [0.706, 7.73, 15.105], [3.263, 0.67, 16.59], [9.148, 3.298, 15.59], [1.057, 1.199, 8.48], [6.973, 10.341, 8.491], [4.412, 6.795, 5.155], [4.245, 4.676, 7.658], [9.366, 8.758, 5.303], [4.045, 2.17, 8.24], [3.227, 6.178, 11.427], [7.913, 9.271, 5.884], [8.308, 4.665, 6.06], [7.144, 5.593, 5.256], [2.264, 9.379, 8.631], [4.412, 3.918, 11.5], [2.872, 6.86, 5.876], [5.365, 10.351, 8.133], [3.537, 8.639, 10.643], [7.734, 9.245, 7.532], [5.496, 7.741, 11.902], [6.051, 6.814, 5.67], [0.577, 2.277, 10.898], [7.751, 3.126, 6.034], [8.606, 10.268, 10.944], [0.695, 8.228, 13.487], [6.175, 10.233, 12.84], [9.654, 6.597, 12.167], [1.903, 3.441, 7.12], [9.837, 4.391, 10.872], [0.908, 4.65, 6.597], [1.765, 4.21, 12.061], [5.418, 8.827, 13.148], [0.64, 10.018, 6.614], [0.274, 8.526, 6.123], [4.538, 0.976, 7.283], [0.66, 0.983, 10.036], [1.712, 7.989, 5.485], [8.242, 0.993, 11.918], [5.808, 5.137, 13.405], [2.177, 5.339, 23.188], [10.237, 1.707, 20.799], [10.15, 1.844, 22.982], [9.226, -0.198, 19.836], [2.178, 8.839, 23.191], [4.642, 1.858, 20.814], [4.623, 5.368, 20.871], [0.756, 1.94, 19.058], [7.389, 6.934, 19.662], [9.793, 7.333, 15.737], [3.644, 8.838, 24.589], [6.308, 0.095, 23.487], [7.423, 1.846, 23.189], [4.895, 5.344, 23.005], [6.308, 7.093, 23.487], [0.831, 3.382, 21.215], [4.938, 0.092, 24.961], [8.629, 7.755, 20.87], [7.754, 3.595, 25.006], [7.781, 1.884, 16.476], [6.009, 3.626, 21.329], [0.717, 8.631, 19.02], [7.42, 8.845, 23.192], [3.499, 3.574, 21.156], [3.643, 1.838, 24.589], [8.9, 1.843, 24.57], [10.192, 7.094, 24.936], [7.752, 0.096, 25.004], [10.149, 5.342, 22.982], [3.642, 5.338, 24.587], [4.895, 8.844, 23.006], [8.549, 5.206, 19.535], [10.237, 8.785, 20.904], [2.495, 7.088, 25.005], [0.855, 0.074, 21.312], [2.496, 3.588, 25.005], [4.939, 7.09, 24.962], [1.064, 0.088, 23.47], [7.392, 5.641, 15.668], [1.945, 6.961, 19.498], [1.063, 3.588, 23.467], [6.016, 7.016, 21.363], [2.495, 0.088, 25.01], [7.239, 3.689, 19.64], [8.9, 5.342, 24.569], [2.089, 3.517, 19.657], [3.742, -0.111, 20.437], [10.194, 3.59, 24.938], [6.12, 0.176, 21.376], [10.191, 0.093, 24.937], [4.939, 3.592, 24.963], [6.357, 8.909, 19.479], [4.896, 1.845, 23.006], [6.004, 1.891, 19.333], [7.774, 3.403, 17.731], [4.952, 8.846, 20.932], [5.936, 5.347, 19.356], [2.178, 1.837, 23.191], [7.282, 0.306, 19.631], [1.063, 7.089, 23.467], [8.899, 8.843, 24.569], [2.752, 5.875, 16.851], [7.422, 5.344, 23.19], [6.596, 3.068, 10.208], [5.692, 2.23, 16.281], [7.753, 7.093, 25.004], [6.308, 3.594, 23.488], [10.148, 8.843, 22.982], [2.936, 7.536, 17.818], [3.62, 7.347, 20.6], [8.351, 2.144, 20.385], [1.749, 6.496, 15.281], [1.152, 9.114, 15.861], [7.705, 1.1, 14.56], [9.482, 9.191, 17.311], [6.229, 3.865, 11.657], [7.615, 0.272, 17.632], [10.336, 2.041, 14.82], [1.068, 5.469, 18.083], [0.973, 7.203, 21.253], [6.448, 2.511, 12.838], [10.159, 3.238, 13.258], [3.94, 2.252, 16.016], [3.309, 3.824, 16.652], [6.299, 7.983, 14.29], [0.152, 0.676, 13.673], [2.23, 0.106, 18.739], [4.625, 6.111, 15.847], [9.257, 5.323, 17.229], [3.152, 5.241, 19.328], [3.371, 2.105, 19.144], [9.721, 0.926, 16.212], [1.471, 2.29, 15.384], [2.293, -0.06, 14.334], [8.229, 7.374, 17.916], [6.031, 6.216, 14.79], [3.824, 2.008, 14.284]]}, "notes_on_the_results": {"known_limit": "Where our DFT code holds a lanthanide's 4f shell in the core, it uses pslibrary's PAW files with an added f projector. That projector was set by agreement with VASP, so a repeat in VASP isn't wholly independent. "}, "run_times": ["melt and quench of 2 cells with the learned potential PET-MAD, 64 runs (170 atoms): 2,576 to 5,684 s each on 4 vCPUs (AMD EPYC, Intel Xeon).", "r²SCAN relaxation in our DFT code, 128 runs (170 atoms): 158 to 1,750 s each on 16 vCPUs (AMD EPYC, Intel Xeon).", "HSE06 single point in our DFT code, 4 runs (170 atoms): 580 to 999 s each on 16 vCPUs (AMD EPYC, Intel Xeon)."]}